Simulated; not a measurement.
{"material": "amorphous Zn₆₂Ge₃₀In₈ oxide", "nominal_atomic_percent": {"Ge": 12.82, "In": 3.42, "O": 57.26, "Zn": 26.5}, "how_its_cells_were_made": "The learned potential PET-MAD-S 1.6 cooled 6 melts of about 101 atoms (starting temperature 3300 to 3400 K) at 72 to 75 K/ps, with its pressure corrected to DFT's, to 45% of their starting temperature, and then to 300 K in a few ps. VASP, in r²SCAN+rVV10 without spin, then relaxed each glass's atoms and volume at 0 K. Springs kept the hot anions from pairing. So fast a quench leaves more disorder than a real glass has, and the composition may really crystallise or unmix.", "cell": "Number 5 of 6. One cell's values scatter about the glass's.", "atoms_in_the_cell": {"Ge": 13, "In": 4, "O": 59, "Zn": 27}, "structure": {"method": "A learned potential's quench, last relaxed in r²SCAN+rVV10 by our DFT code.", "cubic_cell_side_angstrom": 10.879, "positions_angstrom": {"Ge": [[9.72, 1.8, 0.74], [8.1, 4.54, 10.63], [5.07, 10.76, 3.99], [7.12, 2.85, 7.89], [2.97, 10.05, 1.84], [9.05, 0.15, 9.23], [5.11, 3.75, 10.71], [6.01, 8.3, 2.72], [1.81, 2.26, 7.69], [9.71, 4.25, 3.4], [1.19, 5.24, 8.38], [10.86, 8.78, 8.73], [0.82, 8.46, 5.78]], "In": [[6.62, 3.48, 5.07], [4.61, 1.08, 8.04], [4.9, 5.06, 2.84], [6.13, 5.8, 7.92]], "O": [[2.54, 5.86, 7.49], [5.48, 10.71, 9.56], [6.08, 5.41, 4.43], [0.8, 2.26, 0.72], [2.17, 7.73, 5.0], [6.66, 0.56, 4.08], [8.18, 9.67, 9.95], [1.18, 8.25, 7.55], [4.08, 0.33, 2.6], [3.96, 4.4, 1.16], [0.13, 4.5, 2.19], [4.98, 3.0, 3.8], [0.68, 8.95, 10.3], [1.43, 3.53, 8.84], [8.69, 6.13, 0.26], [9.64, 7.57, 8.65], [1.34, 10.4, 2.43], [8.26, 3.25, 3.55], [4.99, 8.98, 4.09], [10.07, 7.99, 5.42], [3.88, 9.6, 7.77], [4.93, 5.18, 9.67], [7.02, 9.44, 6.86], [3.38, 8.39, 1.97], [1.0, 5.73, 10.07], [5.94, 3.98, 7.0], [6.25, 9.58, 1.59], [10.16, 10.29, 8.02], [5.63, 6.83, 1.82], [8.27, 3.03, 6.43], [9.08, 0.01, 4.94], [0.35, 2.0, 6.79], [7.81, 4.45, 8.89], [4.1, 0.44, 5.33], [2.4, 0.94, 8.68], [4.78, 6.99, 6.68], [0.82, 7.34, 1.72], [10.63, 5.23, 7.37], [5.86, 2.58, 9.26], [4.66, 2.1, 0.43], [7.6, 6.54, 6.49], [9.98, 1.4, 2.45], [8.34, 1.61, 8.72], [6.3, 1.47, 6.9], [6.7, 4.06, 0.68], [3.3, 2.54, 6.83], [3.48, 7.74, 9.99], [9.33, 8.9, 2.07], [6.38, 7.47, 9.34], [2.86, 10.63, 0.21], [9.11, 5.9, 3.36], [1.15, 10.18, 5.61], [10.83, 3.96, 4.71], [7.33, 8.12, 3.93], [3.02, 5.56, 3.83], [10.3, 0.56, 10.43], [9.47, 3.46, 0.12], [2.35, 2.51, 3.4], [8.0, 1.08, 0.81]], "Zn": [[3.43, 7.6, 8.02], [8.03, 9.99, 1.1], [10.07, 3.6, 6.47], [7.39, 0.17, 5.99], [9.83, 6.78, 1.79], [8.38, 1.27, 3.49], [9.04, 9.11, 4.06], [3.83, 9.66, 9.78], [9.41, 6.69, 6.94], [3.89, 2.41, 2.14], [3.35, 6.16, 5.66], [1.01, 1.45, 2.64], [6.28, 1.14, 10.76], [3.55, 2.33, 4.95], [8.21, 7.55, 9.9], [6.19, 8.08, 5.86], [1.58, 4.3, 3.58], [2.94, 10.12, 6.27], [0.18, 9.26, 1.35], [2.22, 7.27, 3.08], [10.5, 0.38, 6.14], [7.74, 6.3, 4.57], [5.05, 6.84, 10.78], [1.84, 7.32, 0.04], [6.42, 9.32, 8.62], [0.6, 4.17, 0.29], [1.55, 0.97, 10.42]]}}, "density": {"method": "The volume that VASP's r²SCAN+rVV10 gave after the learned potential's quench.", "known_error": "It was 4% from the measured density (root mean square) in 45 oxide glasses and dense films.", "g_per_cm3": 5.3}, "thermal_conductivity": {"method": "Calculated by the harmonic theory of Allen and Feldman, in r²SCAN+rVV10 without spin, by our plane-wave PAW DFT code. That relaxed the cell's atoms again at its volume, to 0.003 eV/Å, and found its force constants by perturbation theory, at 500 eV and Γ. They were interpolated to 4×4×4 wavevectors, with the long-ranged forces of the Born charges. A mode's diffusivity sums its couplings to the others by the heat flux, and we gave that sum's delta function a Gaussian's standard deviation of 0.95 meV, which is four spacings of the lower half of the modes. The modes have Bose–Einstein statistics, and the structure is frozen at every temperature. Anharmonicity, the long free paths of sound waves, any electrons' heat and a film's interfaces are left out.", "known_error": "It usually reads low, and it failed its check on films. For about 55 bulk oxide glasses at room temperature, it gave a median 0.8 of the measured value, and 0.65 to 1.1 for eight in ten. About a quarter of those were measured as diffusivities, which we multiplied by our own heat capacities. For 19 oxide and nitride films the median was 0.8 too, but that range was 0.5 to 1.6, and it predicted the changes between one laboratory's films no better than assuming none. In–Zn and In–Ga–Zn oxides read 0.45 to 0.75, and no oxide of Hf or Zr could be checked. Other temperatures are nearly unchecked, and the cold values can be much lower still, as Si₃N₄'s was at 100 K.", "at_300_k_w_per_m_k": 0.689, "along_x_y_and_z_at_300_k_w_per_m_k": [0.676, 0.673, 0.718], "by_temperature_w_per_m_k": {"100 K": 0.427, "150 K": 0.539, "200 K": 0.609, "250 K": 0.656, "300 K": 0.689, "400 K": 0.729, "500 K": 0.751, "600 K": 0.764}}, "dielectric_response": {"method": "Perturbation theory in r²SCAN+rVV10 by our DFT code, on a shifted 2×2×2 mesh, with the ions' part from the harmonic modes at Γ. One soft mode can dominate that part in a cell.", "known_error": "These weren't themselves checked against measurements. In 356 oxide cells both constants were a median 2% above those of a method in VASP, whose static constant erred by about 25% against measured oxides. That one was 1.6 to 1.8 times too high for five of nine films with much La or Zr, and only 0.4 to 0.6 of the four highest measured constants, those of Nb₂O₅, SrTa₂O₆, LaLuO₃ and a bismuth borate.", "electronic_dielectric_constant": 3.79, "static_dielectric_constant": 13.7, "mean_born_charges_e": {"Ge": 3.34, "In": 3.22, "O": -1.93, "Zn": 2.13}}, "run_times": ["r²SCAN+rVV10 relaxation, perturbation theory with a field and Allen–Feldman sums in our DFT code (103 atoms): 695 s on 16 vCPUs (AMD EPYC)."]}